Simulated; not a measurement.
{"formula": "Ba3AlAs3", "space_group": "Cmce", "property": "infrared spectrum", "method": {"name": "r²SCAN+rVV10, from the harmonic vibrations at Γ and the Born charges, with the response to a field in r²SCAN", "program": "dft", "known_error": "In our tests of r²SCAN on 200 measured infrared and Raman lines of 41 crystals, half of the frequencies were within 1.6% and nine in ten within 7%, soft ones worst, but no intensity was compared with a measurement."}, "notes": ["By symmetry, the optical modes are 11Ag + 10B1g + 10B2g + 11B3g, seen in Raman spectra alone; 11B1u + 11B2u + 8B3u, seen in infrared spectra alone; and 9Au, seen in neither.", "Only a few kinds of bond are examined in naming a mode's motion, so it may also stretch others.", "The lines are at their harmonic, transverse frequencies. Stability away from Γ wasn't calculated. Intensities are areas, averaged over directions and for a mole of the formula as it's written. A relative one has the largest as 100, and is null where symmetry forbids the line. Brackets give the direction of the field that is absorbed. Only the main shares of the kinetic energy are given."], "caution": "The crystal's structure or ground state is in some doubt; see the notes after the results.", "structure": {"cell": {"a": 19.843, "b": 6.876, "c": 13.301}, "sites": [["Ba", "8f", 0, 0.1682, 0.1538], ["Ba", "16g", 0.1756, 0.1862, 0.87], ["Al", "8d", 0.4173, 0, 0], ["As", "8f", 0, 0.2043, 0.4046], ["As", "16g", 0.1564, 0.19, 0.6181]], "relaxed_in": "r²SCAN+rVV10", "starting_structure": "a measured one from the Crystallography Open Database"}, "values": {"infrared_active_lines": 30, "strongest_line_cm-1": 303, "its_intensity_km_per_mol": 400, "total_intensity_km_per_mol": 2209, "highest_polar_longitudinal_frequency_cm-1": 344, "lines": [{"frequency_cm-1": 31, "symmetry": "Au", "relative_intensity": null, "raman_active": false, "kinetic_energy": "Ba 58%, As 38%"}, {"frequency_cm-1": 32, "symmetry": "B1u (∥ c)", "relative_intensity": 1, "raman_active": false, "kinetic_energy": "Ba 52%, As 43%"}, {"frequency_cm-1": 34, "symmetry": "B1g", "relative_intensity": null, "raman_active": true, "kinetic_energy": "Ba 64%, As 34%"}, {"frequency_cm-1": 39, "symmetry": "B2g", "relative_intensity": null, "raman_active": true, "kinetic_energy": "Ba 60%, As 39%"}, {"frequency_cm-1": 50, "symmetry": "Ag", "relative_intensity": null, "raman_active": true, "kinetic_energy": "Ba 67%, As 33%"}, {"frequency_cm-1": 53, "symmetry": "B1u (∥ c)", "relative_intensity": 0, "raman_active": false, "kinetic_energy": "Ba 88%"}, {"frequency_cm-1": 53, "symmetry": "B1g", "relative_intensity": null, "raman_active": true, "kinetic_energy": "Ba 87%"}, {"frequency_cm-1": 53, "symmetry": "B2u (∥ b)", "relative_intensity": 2, "raman_active": false, "kinetic_energy": "Ba 86%"}, {"frequency_cm-1": 59, "symmetry": "B2g", "relative_intensity": null, "raman_active": true, "kinetic_energy": "Ba 63%, As 34%"}, {"frequency_cm-1": 62, "symmetry": "B3g", "relative_intensity": null, "raman_active": true, "kinetic_energy": "Ba 83%, As 17%"}, {"frequency_cm-1": 63, "symmetry": "Ag", "relative_intensity": null, "raman_active": true, "kinetic_energy": "Ba 73%, As 26%"}, {"frequency_cm-1": 64, "symmetry": "B1u (∥ c)", "relative_intensity": 4, "raman_active": false, "kinetic_energy": "Ba 90%"}, {"frequency_cm-1": 66, "symmetry": "B2u (∥ b)", "relative_intensity": 1, "raman_active": false, "kinetic_energy": "Ba 87%"}, {"frequency_cm-1": 67, "symmetry": "Au", "relative_intensity": null, "raman_active": false, "kinetic_energy": "Ba 92%"}, {"frequency_cm-1": 67, "symmetry": "B2g", "relative_intensity": null, "raman_active": true, "kinetic_energy": "Ba 87%"}, {"frequency_cm-1": 69, "symmetry": "B3u (∥ a)", "relative_intensity": 4, "raman_active": false, "kinetic_energy": "Ba 77%, As 22%"}, {"frequency_cm-1": 70, "symmetry": "B3u (∥ a)", "relative_intensity": 5, "raman_active": false, "kinetic_energy": "Ba 82%, As 16%"}, {"frequency_cm-1": 72, "symmetry": "B3g", "relative_intensity": null, "raman_active": true, "kinetic_energy": "Ba 96%"}, {"frequency_cm-1": 73, "symmetry": "B1g", "relative_intensity": null, "raman_active": true, "kinetic_energy": "Ba 83%"}, {"frequency_cm-1": 75, "symmetry": "Ag", "relative_intensity": null, "raman_active": true, "kinetic_energy": "Ba 92%"}, {"frequency_cm-1": 77, "symmetry": "B2g", "relative_intensity": null, "raman_active": true, "kinetic_energy": "Ba 80%, As 18%"}, {"frequency_cm-1": 78, "symmetry": "B1u (∥ c)", "relative_intensity": 4, "raman_active": false, "kinetic_energy": "Ba 83%, As 15%"}, {"frequency_cm-1": 81, "symmetry": "B2u (∥ b)", "relative_intensity": 5, "raman_active": false, "kinetic_energy": "Ba 68%, As 30%"}, {"frequency_cm-1": 82, "symmetry": "B3g", "relative_intensity": null, "raman_active": true, "kinetic_energy": "Ba 86%"}, {"frequency_cm-1": 83, "symmetry": "Au", "relative_intensity": null, "raman_active": false, "kinetic_energy": "Ba 87%"}, {"frequency_cm-1": 84, "symmetry": "B2u (∥ b)", "relative_intensity": 2, "raman_active": false, "kinetic_energy": "Ba 90%"}, {"frequency_cm-1": 85, "symmetry": "B1g", "relative_intensity": null, "raman_active": true, "kinetic_energy": "Ba 64%, As 30%"}, {"frequency_cm-1": 88, "symmetry": "Ag", "relative_intensity": null, "raman_active": true, "kinetic_energy": "Ba 91%"}, {"frequency_cm-1": 93, "symmetry": "B3u (∥ a)", "relative_intensity": 45, "raman_active": false, "kinetic_energy": "Ba 78%, As 21%"}, {"frequency_cm-1": 94, "symmetry": "Ag", "relative_intensity": null, "raman_active": true, "kinetic_energy": "Ba 65%, As 35%"}, {"frequency_cm-1": 94, "symmetry": "B3g", "relative_intensity": null, "raman_active": true, "kinetic_energy": "Ba 57%, As 42%"}, {"frequency_cm-1": 94, "symmetry": "Au", "relative_intensity": null, "raman_active": false, "kinetic_energy": "Ba 87%"}, {"frequency_cm-1": 95, "symmetry": "B3g", "relative_intensity": null, "raman_active": true, "kinetic_energy": "Ba 73%, As 27%"}, {"frequency_cm-1": 99, "symmetry": "B1g", "relative_intensity": null, "raman_active": true, "kinetic_energy": "As 63%, Ba 36%", "motion": "turns Al₂As₆ groups"}, {"frequency_cm-1": 99, "symmetry": "B3g", "relative_intensity": null, "raman_active": true, "kinetic_energy": "Ba 72%, As 28%"}, {"frequency_cm-1": 100, "symmetry": "B2u (∥ b)", "relative_intensity": 79, "raman_active": false, "kinetic_energy": "As 60%, Ba 39%"}, {"frequency_cm-1": 100, "symmetry": "B3u (∥ a)", "relative_intensity": 15, "raman_active": false, "kinetic_energy": "As 62%, Ba 36%"}, {"frequency_cm-1": 101, "symmetry": "B1u (∥ c)", "relative_intensity": 36, "raman_active": false, "kinetic_energy": "As 66%, Ba 33%"}, {"frequency_cm-1": 103, "symmetry": "Au", "relative_intensity": null, "raman_active": false, "kinetic_energy": "As 93%", "motion": "bends Al₂As₆ groups"}, {"frequency_cm-1": 103, "symmetry": "Ag", "relative_intensity": null, "raman_active": true, "kinetic_energy": "Ba 67%, As 33%"}, {"frequency_cm-1": 105, "symmetry": "B2g", "relative_intensity": null, "raman_active": true, "kinetic_energy": "Ba 55%, As 45%"}, {"frequency_cm-1": 105, "symmetry": "B2u (∥ b)", "relative_intensity": 6, "raman_active": false, "kinetic_energy": "As 83%, Ba 17%", "motion": "bends Al₂As₆ groups"}, {"frequency_cm-1": 107, "symmetry": "B1u (∥ c)", "relative_intensity": 14, "raman_active": false, "kinetic_energy": "As 83%, Ba 16%", "motion": "bends Al₂As₆ groups"}, {"frequency_cm-1": 108, "symmetry": "B3u (∥ a)", "relative_intensity": 7, "raman_active": false, "kinetic_energy": "As 55%, Ba 41%"}, {"frequency_cm-1": 108, "symmetry": "Au", "relative_intensity": null, "raman_active": false, "kinetic_energy": "As 53%, Ba 44%"}, {"frequency_cm-1": 113, "symmetry": "B1g", "relative_intensity": null, "raman_active": true, "kinetic_energy": "Ba 52%, As 47%"}, {"frequency_cm-1": 114, "symmetry": "B2g", "relative_intensity": null, "raman_active": true, "kinetic_energy": "As 55%, Ba 43%"}, {"frequency_cm-1": 116, "symmetry": "B1u (∥ c)", "relative_intensity": 34, "raman_active": false, "kinetic_energy": "Ba 52%, As 47%"}, {"frequency_cm-1": 119, "symmetry": "Ag", "relative_intensity": null, "raman_active": true, "kinetic_energy": "As 66%, Ba 34%", "motion": "bends Al₂As₆ groups"}, {"frequency_cm-1": 120, "symmetry": "B3g", "relative_intensity": null, "raman_active": true, "kinetic_energy": "As 89%", "motion": "bends Al₂As₆ groups"}, {"frequency_cm-1": 123, "symmetry": "B2u (∥ b)", "relative_intensity": 4, "raman_active": false, "kinetic_energy": "As 67%, Ba 31%"}, {"frequency_cm-1": 129, "symmetry": "B2u (∥ b)", "relative_intensity": 17, "raman_active": false, "kinetic_energy": "As 74%"}, {"frequency_cm-1": 130, "symmetry": "B3g", "relative_intensity": null, "raman_active": true, "kinetic_energy": "As 88%", "motion": "bends Al₂As₆ groups"}, {"frequency_cm-1": 131, "symmetry": "B3u (∥ a)", "relative_intensity": 32, "raman_active": false, "kinetic_energy": "As 79%, Ba 21%", "motion": "bends Al₂As₆ groups"}, {"frequency_cm-1": 131, "symmetry": "Au", "relative_intensity": null, "raman_active": false, "kinetic_energy": "As 77%, Ba 23%", "motion": "bends Al₂As₆ groups"}, {"frequency_cm-1": 133, "symmetry": "B2g", "relative_intensity": null, "raman_active": true, "kinetic_energy": "As 94%", "motion": "bends Al₂As₆ groups"}, {"frequency_cm-1": 133, "symmetry": "B1u (∥ c)", "relative_intensity": 13, "raman_active": false, "kinetic_energy": "As 80%", "motion": "bends Al₂As₆ groups"}, {"frequency_cm-1": 133, "symmetry": "Ag", "relative_intensity": null, "raman_active": true, "kinetic_energy": "As 90%", "motion": "bends Al₂As₆ groups"}, {"frequency_cm-1": 136, "symmetry": "B2g", "relative_intensity": null, "raman_active": true, "kinetic_energy": "As 83%", "motion": "bends Al₂As₆ groups"}, {"frequency_cm-1": 136, "symmetry": "B1g", "relative_intensity": null, "raman_active": true, "kinetic_energy": "As 84%", "motion": "bends Al₂As₆ groups"}, {"frequency_cm-1": 138, "symmetry": "B1g", "relative_intensity": null, "raman_active": true, "kinetic_energy": "As 94%", "motion": "bends Al₂As₆ groups"}, {"frequency_cm-1": 144, "symmetry": "Ag", "relative_intensity": null, "raman_active": true, "kinetic_energy": "As 90%", "motion": "bends Al₂As₆ groups"}, {"frequency_cm-1": 149, "symmetry": "B1u (∥ c)", "relative_intensity": 0, "raman_active": false, "kinetic_energy": "As 87%", "motion": "bends Al₂As₆ groups"}, {"frequency_cm-1": 151, "symmetry": "B3g", "relative_intensity": null, "raman_active": true, "kinetic_energy": "As 86%", "motion": "bends Al₂As₆ groups"}, {"frequency_cm-1": 155, "symmetry": "B2u (∥ b)", "relative_intensity": 2, "raman_active": false, "kinetic_energy": "As 91%", "motion": "bends Al₂As₆ groups"}, {"frequency_cm-1": 180, "symmetry": "B3u (∥ a)", "relative_intensity": 11, "raman_active": false, "kinetic_energy": "As 98%", "motion": "stretches Al–As"}, {"frequency_cm-1": 183, "symmetry": "Au", "relative_intensity": null, "raman_active": false, "kinetic_energy": "As 98%", "motion": "stretches Al–As"}, {"frequency_cm-1": 197, "symmetry": "Ag", "relative_intensity": null, "raman_active": true, "kinetic_energy": "As 98%", "motion": "stretches Al–As symmetrically"}, {"frequency_cm-1": 200, "symmetry": "B3g", "relative_intensity": null, "raman_active": true, "kinetic_energy": "As 96%", "motion": "stretches Al–As symmetrically"}, {"frequency_cm-1": 286, "symmetry": "B2g", "relative_intensity": null, "raman_active": true, "kinetic_energy": "Al 87%", "motion": "stretches Al–As antisymmetrically"}, {"frequency_cm-1": 286, "symmetry": "B1g", "relative_intensity": null, "raman_active": true, "kinetic_energy": "Al 88%", "motion": "stretches Al–As antisymmetrically"}, {"frequency_cm-1": 296, "symmetry": "Au", "relative_intensity": null, "raman_active": false, "kinetic_energy": "Al 86%", "motion": "stretches Al–As"}, {"frequency_cm-1": 296, "symmetry": "B1u (∥ c)", "relative_intensity": 51, "raman_active": false, "kinetic_energy": "Al 87%", "motion": "stretches Al–As antisymmetrically"}, {"frequency_cm-1": 296, "symmetry": "B2g", "relative_intensity": null, "raman_active": true, "kinetic_energy": "Al 90%", "motion": "stretches Al–As antisymmetrically"}, {"frequency_cm-1": 297, "symmetry": "B1g", "relative_intensity": null, "raman_active": true, "kinetic_energy": "Al 89%", "motion": "stretches Al–As antisymmetrically"}, {"frequency_cm-1": 303, "symmetry": "B3u (∥ a)", "relative_intensity": 100, "raman_active": false, "kinetic_energy": "Al 86%", "motion": "stretches Al–As"}, {"frequency_cm-1": 307, "symmetry": "B2u (∥ b)", "relative_intensity": 31, "raman_active": false, "kinetic_energy": "Al 83%, As 15%", "motion": "stretches Al–As antisymmetrically"}, {"frequency_cm-1": 326, "symmetry": "B3g", "relative_intensity": null, "raman_active": true, "kinetic_energy": "Al 88%", "motion": "stretches Al–As symmetrically"}, {"frequency_cm-1": 333, "symmetry": "Ag", "relative_intensity": null, "raman_active": true, "kinetic_energy": "Al 87%", "motion": "stretches Al–As symmetrically"}, {"frequency_cm-1": 337, "symmetry": "B1u (∥ c)", "relative_intensity": 12, "raman_active": false, "kinetic_energy": "Al 87%", "motion": "stretches Al–As"}, {"frequency_cm-1": 341, "symmetry": "B2u (∥ b)", "relative_intensity": 14, "raman_active": false, "kinetic_energy": "Al 84%", "motion": "stretches Al–As"}]}, "ground_state": {"method": "r²SCAN+rVV10", "program": "dft", "energy_above_hull_meV_per_atom": 0, "magnetic_order": "none"}, "notes_on_the_results": {"notes": ["The Born charges, as means over directions and each element's atoms, are 2.63 for Ba, 1.97 for Al and −3.28 for As. A line's dipole needn't follow from the mean Born charges, since their principal values run from 2.14 to 3.17 for Ba, from 1.25 to 2.52 for Al and from −4.29 to −2.19 for As.", "The remaining notes are on the crystal's structure and ground state.", "Learned potentials relaxed some other structures of this formula and put them higher, and DFT didn't calculate them, so one may still be lower.", "At its size, the gap in r²SCAN+rVV10 is typically 20 to 40% too narrow, by our tests, and can be under half the real one."]}, "run_times": {"this_property": ["r²SCAN+rVV10 finite-difference Γ-point phonons with their ground state (28 atoms, 45 k-points): 7.9 min on 16 vCPUs (AMD EPYC).", "r²SCAN DFPT permittivity and Born charges with their ground state (28 atoms, 45 k-points, further k-points of its own for the field's response): 3.6 min on 16 vCPUs (AMD EPYC).", "Together these used 3.1 vCPU-hours."]}}